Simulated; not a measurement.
{"material": "amorphous Sc₄₀Hf₃₁Al₂₉ oxide", "family": "amorphous high-κ oxides", "design": {"base": "Hf", "second": "Al", "second_percent": 29, "third": "Sc", "third_percent": 40, "fourth": null, "fourth_percent": 0, "nitrogen": 0}, "nominal_atomic_percent": {"Al": 10.92, "Hf": 11.68, "O": 62.34, "Sc": 15.07}, "method": "One cell of this glass, which learned potentials quenched from the melt and DFT then relaxed. One cell's values scatter about the glass's. Springs kept the hot anions from pairing. So fast a quench leaves more disorder than a real glass has, and the composition may really crystallise or unmix. VASP then calculated the cells in r²SCAN+rVV10 at one k-point, without spin. A cell counts as relaxed if no force is over 0.15 eV/Å. A learned potential proposes how the ions follow a strain or a field, and directions in which it slides are pinned. That can leave one cell's modulus a fifth too high. The moduli are Voigt's averages, an upper bound. Neighbours are counted within 1.32 times the cation's usual distance to its three nearest anions, and their means are over the cations. The mean bond length averages each kind of bond's median. The formation energy is from the elements' crystals and molecules, whose runs had their own cutoff and k-meshes, with no correction. The electrons' responses are plain r²SCAN's. The spectrum is of independent electrons on a finer mesh, with the empty bands raised by HSE06's shift. Tauc's line is fitted where α is 30,000 to 200,000 per cm, and no gap is given where it ends well below the cells' lowest transitions. The index is at 633 nm, from ε∞ in a finite field, with that spectrum's dispersion.", "check_against_measurements": {"summary": "Against measurements on dense films and bulk glasses of oxides and oxynitrides, this method's mean error, and its root-mean-square error in a change, were: density 1% low and 5% (45 cases); Young's modulus 18% low and 21% (29 cases); index 1% high and 3% (34 cases); dielectric constant κ 3% low and 37% (76 cases); Tauc gap 13% low and 23% (31 cases, and 1 with no value). Over amorphous materials of all sorts, they were 1% high and 2% for 50 bond lengths, and 1% high and 13% for 53 coordination numbers. No formation energy or thermal conductivity was compared.", "properties": {"density": {"bar": "met", "least_change_taken_as_resolved": "12%"}, "Young's modulus": {"bar": "missed, with an error in a change of 21% (23% among films), against a bar of 11% and 64% for predicting no change", "least_change_taken_as_resolved": "26%"}, "refractive index": {"bar": "missed, with an error in a change of 4.1% among films, against a bar of 3.5% and 19% for predicting no change", "least_change_taken_as_resolved": "7%"}, "dielectric constant κ": {"bar": "missed, with an error in a change of 37% (45% among films), against a bar of 15% and 90% for predicting no change", "least_change_taken_as_resolved": "57%"}, "Tauc gap": {"bar": "missed, with an error in a change of 23%, against a bar of 9% and 39% for predicting no change", "least_change_taken_as_resolved": "26%"}, "mean bond length": {"bar": "missed, with an error in a change of 2.7% among films, against a bar of 2% and 22% for predicting no change", "least_change_taken_as_resolved": "4%"}, "mean coordination number": {"bar": "missed, with an error in a change of 13% (15% among films), against a bar of 10% and 69% for predicting no change", "least_change_taken_as_resolved": "17%"}}}, "atoms_in_the_cell": {"Al": 11, "Hf": 11, "O": 61, "Sc": 15}, "density_g_per_cm3": 5.505, "youngs_modulus_gpa": 136.558, "mean_coordination": 5.568, "mean_bond_length_angstrom": 2.037, "formation_energy_ev_per_atom": -3.615, "bulk_modulus_gpa": 119.33, "shear_modulus_gpa": 52.15, "failures": [], "structure_from_the_learned_potential": {"cubic_cell_side_angstrom": 10.611, "positions_angstrom": {"Al": [[9.621, 6.632, 7.088], [0.123, 7.054, 10.071], [8.672, 10.548, 7.113], [7.584, 10.287, 0.753], [6.097, 10.592, 8.612], [1.48, 7.361, 7.242], [5.581, 6.715, 3.154], [3.258, 3.392, 5.705], [7.668, 7.141, 4.807], [4.796, 3.707, 3.286], [3.451, 5.138, 8.441]], "Hf": [[6.622, 5.937, 7.971], [7.925, 4.027, 3.382], [5.505, 9.943, 3.933], [10.529, 8.924, 4.586], [2.686, 7.688, 1.696], [2.632, 0.606, 1.776], [2.737, 9.789, 9.571], [1.095, 0.874, 6.653], [10.572, 9.451, 1.181], [9.18, 3.266, 6.459], [2.142, 3.901, 1.091]], "O": [[9.627, 7.693, 0.718], [7.091, 0.462, 2.26], [0.187, 7.308, 5.965], [10.199, 1.853, 5.268], [2.187, 4.482, 4.797], [1.392, 8.158, 0.038], [3.793, 3.785, 7.335], [7.325, 9.759, 7.793], [2.165, 2.076, 5.49], [3.688, 0.971, 0.042], [5.476, 1.493, 7.904], [9.779, 4.933, 7.498], [8.845, 2.596, 10.045], [4.755, 2.929, 4.861], [7.188, 7.27, 9.318], [9.153, 7.46, 3.95], [6.451, 8.142, 4.008], [1.893, 5.798, 8.066], [9.234, 10.547, 0.209], [0.179, 2.587, 7.767], [4.479, 5.375, 3.617], [6.298, 3.352, 2.38], [9.733, 4.506, 4.611], [0.743, 2.876, 10.548], [4.78, 9.409, 8.79], [4.423, 0.526, 2.639], [4.768, 5.954, 9.297], [5.294, 6.799, 6.872], [5.91, 6.419, 1.38], [6.742, 0.535, 4.882], [3.956, 3.284, 1.766], [3.825, 8.86, 0.496], [10.239, 0.04, 7.945], [8.752, 5.261, 1.923], [2.415, 8.603, 8.067], [6.567, 0.593, 10.233], [1.217, 0.132, 0.109], [2.868, 3.962, 9.695], [4.079, 7.804, 3.139], [7.108, 4.832, 10.034], [9.827, 10.048, 2.953], [1.286, 7.158, 3.235], [2.947, 5.793, 1.115], [4.464, 9.822, 5.516], [7.105, 3.997, 7.342], [1.313, 9.898, 5.54], [0.668, 4.439, 2.323], [7.75, 2.832, 4.955], [5.395, 2.93, 10.155], [8.134, 1.681, 7.296], [9.08, 9.952, 5.477], [1.747, 9.537, 2.357], [6.973, 5.72, 4.015], [1.709, 2.148, 2.471], [10.591, 5.334, 10.336], [9.166, 2.567, 2.592], [7.981, 6.807, 6.523], [2.47, 0.809, 8.235], [6.966, 8.665, 0.808], [10.468, 7.445, 8.402], [2.807, 7.261, 6.014]], "Sc": [[5.505, 8.024, 10.26], [0.775, 3.065, 4.052], [9.696, 3.695, 0.895], [10.264, 5.958, 3.24], [7.144, 2.892, 9.105], [0.684, 4.263, 8.79], [6.258, 2.085, 6.087], [5.206, 4.773, 0.354], [4.194, 8.452, 6.856], [10.328, 1.284, 9.58], [2.837, 6.328, 4.371], [5.538, 1.624, 1.193], [7.838, 6.645, 0.551], [8.549, 0.883, 3.845], [3.829, 2.218, 8.927]]}}, "structure_relaxed_by_dft": {"cubic_cell_side_angstrom": 10.566, "positions_angstrom": {"Al": [[9.538, 6.617, 7.083], [0.203, 6.999, 10.027], [8.629, 10.465, 7.039], [7.57, 10.251, 0.718], [6.045, 10.502, 8.521], [1.438, 7.371, 7.17], [5.572, 6.692, 3.178], [3.216, 3.355, 5.666], [7.655, 7.102, 4.821], [4.772, 3.694, 3.278], [3.627, 5.314, 8.22]], "Hf": [[6.599, 5.846, 8.082], [7.902, 3.989, 3.366], [5.336, 9.829, 3.983], [10.529, 8.882, 4.488], [2.672, 7.73, 1.721], [2.614, 0.625, 1.749], [2.742, 9.781, 9.513], [1.088, 0.866, 6.593], [10.515, 9.411, 1.139], [9.135, 3.26, 6.443], [2.131, 3.95, 1.044]], "O": [[9.651, 7.599, 0.729], [7.103, 0.562, 2.169], [0.118, 7.296, 5.927], [10.145, 1.836, 5.249], [2.143, 4.456, 4.772], [1.437, 8.144, 0.021], [3.711, 3.737, 7.304], [7.236, 9.676, 7.638], [2.153, 2.03, 5.392], [3.683, 1.002, 0.037], [5.44, 1.48, 7.869], [9.765, 4.926, 7.483], [8.825, 2.554, 10.009], [4.721, 2.901, 4.835], [7.164, 7.301, 9.301], [9.087, 7.445, 3.906], [6.369, 8.082, 4.144], [1.965, 5.84, 7.974], [9.202, 10.465, 0.12], [0.195, 2.583, 7.708], [4.479, 5.363, 3.649], [6.267, 3.345, 2.366], [9.663, 4.5, 4.599], [0.806, 2.85, 10.437], [4.748, 9.307, 8.755], [4.391, 0.519, 2.653], [4.767, 6.035, 9.469], [4.891, 6.329, 7.111], [5.904, 6.4, 1.415], [6.652, 0.487, 4.807], [3.929, 3.313, 1.755], [3.817, 8.922, 0.555], [10.195, 0.013, 7.873], [8.712, 5.204, 1.863], [2.393, 8.6, 7.996], [6.531, 0.539, 10.132], [1.223, 0.134, 0.106], [2.977, 4.084, 9.662], [4.09, 7.846, 3.158], [7.098, 4.832, 9.927], [9.737, 10.0, 2.885], [1.239, 7.179, 3.236], [2.959, 5.825, 1.243], [4.401, 9.768, 5.627], [7.13, 3.966, 7.326], [1.32, 9.833, 5.501], [0.66, 4.447, 2.308], [7.704, 2.781, 4.927], [5.413, 2.923, 10.129], [8.097, 1.639, 7.264], [9.053, 9.913, 5.398], [1.692, 9.532, 2.393], [6.976, 5.693, 3.995], [1.697, 2.174, 2.415], [0.195, 5.282, 10.31], [9.207, 2.565, 2.603], [7.862, 6.759, 6.556], [2.431, 0.851, 8.218], [6.977, 8.625, 0.898], [10.426, 7.411, 8.379], [2.744, 7.314, 5.901]], "Sc": [[5.468, 7.982, 10.312], [0.716, 3.031, 3.986], [9.693, 3.654, 0.872], [10.193, 5.943, 3.196], [7.13, 2.802, 9.05], [0.832, 4.261, 8.686], [6.208, 2.015, 6.029], [5.137, 4.749, 0.41], [4.151, 8.316, 6.882], [10.33, 1.279, 9.489], [2.79, 6.274, 4.323], [5.524, 1.6, 1.186], [7.818, 6.65, 0.575], [8.478, 0.843, 3.815], [3.812, 2.283, 8.9]]}}, "run_times": ["melt and quench on the learned potential PET-MAD-S 1.6 (with VASP's single points, to correct its pressure), 6 runs (98 to 101 atoms): 7,280 to 10,191 s each on 4 vCPUs (AMD EPYC).", "r²SCAN+rVV10 relaxation in VASP, 6 runs (98 to 101 atoms): 362 to 2,860 s each on 16 vCPUs (AMD EPYC, Intel Xeon).", "r²SCAN response to a field in VASP, 4 runs (98 to 101 atoms): 770 to 2,169 s each on 16 vCPUs (AMD EPYC, Intel Xeon).", "r²SCAN+rVV10 force constants in VASP, 4 runs (98 to 101 atoms): 756 to 1,301 s each on 16 vCPUs (AMD EPYC).", "r²SCAN+rVV10 elastic constants in VASP, 6 runs (98 to 101 atoms): 818 to 2,584 s each on 16 vCPUs (AMD EPYC, Intel Xeon).", "HSE06 levels in VASP, 4 runs (98 to 101 atoms): 169 to 331 s each on 16 vCPUs (AMD EPYC, Intel Xeon).", "r²SCAN optical spectrum in VASP, 4 runs (98 to 101 atoms): 547 to 1,132 s each on 16 vCPUs (AMD EPYC)."]}